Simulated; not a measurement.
{"material": "ErSi on 6H-SiC(000-1)", "family": "contacts to silicon carbide", "design": {"semiconductor": "6H-SiC", "face": "(000-1)", "contact": "ErSi"}, "name": "ErSi on 6H-SiC(000-1)", "semiconductor": "6H-SiC", "semiconductor_face": "(000-1)", "contact": "ErSi", "contact_structure": "CrB type", "contact_space_group": "Cmcm", "spin": "none, so any magnetic order is left out", "terminating_element": null, "segregated_element": null, "method": "Periodic cells of alternating semiconductor and contact, each with two interfaces and its own orientation of the contact, which takes the strain. The learned potential PET-MAD chose each cell's endings and arrangement. Our DFT code then relaxed all but the semiconductor's middle in r²SCAN (PAW, 480 eV). A barrier joins r²SCAN's Fermi level to the bulk's HSE06 band edges through the electrostatic potential in that middle, with spin–orbit coupling in the valence edge. It is the named face's, and the interface energy is the mean of that face's and the opposite one's. The interface energy is against the bulk semiconductor and the strained contact, whose strain energy is the learned potential's, at the chemical potentials given, which are in the middle of any range that is left free, and against the pure element for any added atoms. That with no reservoir has each cell at the potentials that favour it least, of those that the two crystals allow. A relaxation has settled once its forces are under 0.12 eV/Å and the next step promises under 0.03 eV, or once they are under 0.35 eV/Å and two steps have gained under 0.03 eV.", "check_against_measurements": {"summary": "This method failed its comparison with measurements on such contacts. Against 8 published barriers of cleanly laid or reacted contacts on bare 6H-SiC, it was 0.39 eV off (root mean square), and 0.18 eV too high on average. Seven more, on oxygen-covered 3C-SiC, were 0.71 eV too low. Over all 15, the difference between two contacts was 0.51 eV off, which is worse than the 0.41 eV of predicting none, and had the right sign in only 12 of 23 pairs that differ by 0.2 eV or more. Most compounds, and interface energies, are unchecked. The calculated gaps are 0.11 to 0.14 eV under the measured ones in Hara's thesis (Kyoto University). So these values are this method's, and aren't known to be a real contact's.", "properties": {}}, "known_limit": "Where our DFT code holds a lanthanide's 4f shell in the core, it uses pslibrary's PAW files with an added f projector. That projector was set by agreement with VASP, so a repeat in VASP isn't wholly independent.", "notes": ["with one cell, the barrier is that of the arrangement found, and another search could give a different one", "on this polar face the barrier is rough, as the potential's slope in the semiconductor's middle is followed in a straight line to the face", "the 4f electrons of Er are held in the core, as for a trivalent atom", "every interface is clean and at 0 K; the search lets the outer 3 to 4 Å of each crystal mix, which for a reactive metal can take up most or all of the contact, as that may be only 11 Å thick", "the search is short and can miss the lowest arrangement, and the barriers have no image lowering or band bending", "the k-mesh is shifted to leave out the zone's centre, so states at a band's very edge aren't sampled; a negative barrier means that the Fermi level lies in the band, and its size is rough", "VASP supplied the band edges' small steps from the k-mesh to the true extrema, and the spin–orbit shift", "the learned potential was given Y in place of Er", "the search could add or remove outer atoms, so the element that meets the contact needn't be the one that usually ends this face"], "electron_barrier_eV": 1.95, "hole_barrier_eV": 0.96, "hse06_band_gap_eV": 2.91, "interface_energy_J_per_m2": 2.02, "interface_energy_with_no_reservoir_J_per_m2": 2.15, "values_are": "means over the cells", "cells_without_a_result": 0, "barrier_standard_error_eV": 0.27, "barrier_standard_error_is": "from the 0.27 eV by which such a contact's cells usually scatter", "chemical_potentials_against_the_elements_eV": {"Si": -0.36, "C": -0.36, "Er": -1.45}, "cells": [{"contact_face": "(001)", "contact_strains_percent": [2.5, -2.8], "area_angstrom2": 65.6, "formula": "C72Er24Si99", "electron_barrier_eV": 1.95, "hole_barrier_eV": 0.96, "interface_energy_J_per_m2": 2.02, "rough_electron_barrier_at_the_opposite_face_eV": 0.86, "k_mesh": [4, 4, 1], "largest_force_eV_per_angstrom": 0.04, "relaxation_settled": true, "thickest_mixed_layer_angstrom": 0.0, "contact_atoms": 48, "contact_atoms_over_3.6_angstrom_from_the_semiconductors": 33, "structure_from_the_learned_potential": {"lattice_angstrom": [[6.153, 5.329, 0.0], [-6.153, 5.329, 0.0], [0.506, -2.696, 39.742]], "species": ["Er", "Er", "Si", "Er", "Si", "Si", "Si", "Er", "Si", "Si", "Er", "Er", "Si", "Si", "Si", "Si", "Si", "Si", "Si", "Si", "Si", "Si", "C", "C", "C", "C", "C", "C", "C", "C", "Si", "Si", "Si", "Si", "Si", "Si", "Si", "Si", "C", "C", "C", "C", "C", "C", "C", "C", "Si", "Si", "Si", "Si", "Si", "Si", "Si", "Si", "C", "C", "C", "C", "C", "C", "C", "C", "Si", "Si", "Si", "Si", "Si", "Si", "Si", "Si", "C", "C", "C", "C", "C", "C", "C", "C", "Si", "Si", "Si", "Si", "Si", "Si", "Si", "Si", "C", "C", "C", "C", "C", "C", "C", "C", "Si", "Si", "Si", "Si", "Si", "Si", "Si", "Si", "C", "C", "C", "C", "C", "C", "C", "C", "Si", "Si", "Si", "Si", "Si", "Si", "Si", "Si", "C", "C", "C", "C", "C", "C", "C", "C", "Si", "Si", "Si", "Si", "Si", "Si", "Si", "Si", "C", "C", "C", "C", "C", "C", "C", "C", "Si", "Si", "Si", "Si", "Si", "Si", "Si", "Si", "C", "C", "C", "C", "C", "C", "C", "C", "Si", "Si", "Si", "Si", "Er", "Er", "Er", "Er", "Si", "Er", "Er", "Si", "Si", "Er", "Er", "Er", "Si", "Si", "Si", "Er", "Er", "Er", "Si", "Si", "Si", "Er", "Er", "Er", "Si", "Si", "Si", "Er", "Er", "Er", "Si", "Si", "Si"], "cartesian_positions_angstrom": [[-0.55, 6.008, -15.207], [3.637, 6.01, -15.206], [1.541, 8.389, -15.177], [-4.613, 6.028, -15.069], [-2.511, 8.32, -15.08], [-0.563, 2.993, -15.082], [1.542, 6.83, -13.419], [1.54, 3.814, -13.259], [-2.688, 6.777, -12.939], [-0.381, 1.442, -12.933], [-2.668, 3.682, -12.95], [-0.405, 9.007, -12.947], [-0.463, 5.868, -12.348], [3.543, 5.872, -12.347], [-4.614, 4.444, -10.567], [-3.056, 7.117, -10.423], [-0.021, 1.787, -10.422], [1.537, 4.467, -10.414], [4.569, 4.504, -10.35], [-1.494, 4.506, -10.346], [-0.028, 7.028, -10.328], [3.106, 7.028, -10.327], [-0.009, 8.871, -9.888], [-3.068, 3.542, -9.885], [-4.614, 6.215, -9.858], [0.008, 3.556, -9.765], [3.068, 3.558, -9.766], [1.539, 6.218, -9.716], [4.656, 6.235, -9.656], [-1.579, 6.237, -9.656], [-4.614, 6.217, -7.917], [-0.003, 8.884, -7.912], [-3.074, 3.556, -7.911], [3.075, 3.554, -7.869], [0.002, 3.553, -7.868], [1.539, 6.211, -7.841], [4.631, 6.224, -7.81], [-1.553, 6.224, -7.81], [1.538, 8.004, -7.283], [-3.096, 5.319, -7.264], [-6.134, 5.319, -7.264], [1.539, 2.655, -7.264], [-1.544, 2.68, -7.247], [-1.532, 8.009, -7.247], [-0.002, 5.326, -7.237], [3.08, 5.326, -7.237], [-3.085, 5.325, -5.354], [-1.535, 8.002, -5.346], [-1.54, 2.673, -5.347], [0.002, 5.326, -5.342], [1.539, 8.0, -5.361], [0.01, -0.005, -5.354], [1.539, 2.659, -5.356], [3.077, 5.327, -5.342], [-4.615, 6.216, -4.724], [3.074, 3.55, -4.722], [-3.079, 3.553, -4.723], [-1.542, 6.217, -4.729], [0.004, 8.882, -4.723], [4.62, 6.217, -4.729], [0.003, 3.55, -4.722], [1.539, 6.223, -4.726], [-4.615, 6.217, -2.831], [3.077, 3.553, -2.831], [-3.077, 3.553, -2.831], [-1.538, 6.217, -2.831], [0.0, 8.882, -2.831], [4.615, 6.217, -2.831], [0.0, 3.553, -2.831], [1.538, 6.217, -2.831], [0.0, 1.776, -2.204], [1.538, 4.441, -2.204], [-4.615, 4.441, -2.204], [-3.077, 7.105, -2.204], [4.615, 4.441, -2.204], [3.077, 7.105, -2.204], [-1.538, 4.441, -2.204], [0.0, 7.105, -2.204], [0.0, 1.776, -0.317], [1.538, 4.441, -0.317], [-4.615, 4.441, -0.317], [-3.077, 7.105, -0.317], [4.615, 4.441, -0.317], [3.077, 7.105, -0.317], [-1.538, 4.441, -0.317], [0.0, 7.105, -0.317], [-3.077, 5.329, 0.307], [-1.538, 7.993, 0.307], [-1.538, 2.664, 0.307], [0.0, 5.329, 0.307], [1.538, 7.993, 0.307], [0.0, 0.0, 0.307], [1.538, 2.664, 0.307], [3.077, 5.329, 0.307], [-3.077, 5.329, 2.2], [-1.538, 7.993, 2.2], [-1.538, 2.664, 2.2], [0.0, 5.329, 2.2], [1.538, 7.993, 2.2], [0.0, 0.0, 2.2], [1.538, 2.664, 2.2], [3.077, 5.329, 2.2], [0.0, 1.776, 2.831], [1.538, 4.441, 2.831], [-4.615, 4.441, 2.831], [-3.077, 7.105, 2.831], [4.615, 4.441, 2.831], [3.077, 7.105, 2.831], [-1.538, 4.441, 2.831], [0.0, 7.105, 2.831], [-0.0, 1.776, 4.725], [1.538, 4.438, 4.724], [-4.616, 4.439, 4.724], [-3.078, 7.102, 4.725], [4.615, 4.439, 4.725], [3.078, 7.102, 4.725], [-1.539, 4.438, 4.724], [-0.0, 7.107, 4.724], [-4.619, 6.213, 5.35], [3.079, 3.549, 5.346], [-3.08, 3.549, 5.346], [-1.537, 6.215, 5.344], [-0.0, 8.884, 5.354], [4.618, 6.213, 5.35], [-0.0, 3.554, 5.348], [1.536, 6.215, 5.344], [1.53, 6.213, 7.238], [-1.531, 6.213, 7.238], [-3.079, 3.544, 7.244], [3.078, 3.544, 7.244], [-4.622, 6.216, 7.251], [4.62, 6.216, 7.25], [-0.0, 8.885, 7.255], [-0.001, 3.55, 7.25], [-3.074, 5.329, 7.839], [3.073, 5.329, 7.839], [-1.54, 2.66, 7.848], [1.538, 2.66, 7.848], [-1.528, 7.984, 7.859], [1.527, 7.984, 7.858], [-0.0, 5.33, 7.875], [-0.001, -0.002, 7.911], [-3.065, 5.291, 9.733], [3.064, 5.29, 9.733], [-1.549, 2.706, 9.763], [1.514, 7.983, 9.769], [1.548, 2.706, 9.763], [-1.514, 7.983, 9.77], [0.0, 5.29, 9.803], [-0.0, 10.632, 9.851], [3.099, 3.544, 10.336], [-3.1, 3.544, 10.335], [-0.0, 3.533, 10.364], [4.578, 6.226, 10.368], [-4.581, 6.225, 10.368], [-1.547, 6.19, 10.402], [1.546, 6.192, 10.402], [0.001, 8.873, 10.5], [-4.181, 6.604, 12.162], [4.184, 6.605, 12.163], [1.813, 6.037, 12.327], [-1.813, 6.044, 12.328], [-4.145, 3.698, 12.497], [4.139, 3.699, 12.501], [0.002, 3.513, 12.758], [0.0, 6.425, 14.66], [-0.002, 9.449, 14.855], [4.063, 6.422, 14.843], [-4.067, 6.422, 14.845], [2.071, 4.129, 14.909], [-2.072, 4.129, 14.906], [2.04, 8.69, 16.794], [-0.002, 3.368, 16.774], [-2.04, 8.692, 16.797], [2.021, 5.664, 16.774], [-0.001, 0.318, 16.755], [-2.026, 5.664, 16.77], [-4.1, 6.384, 18.745], [-0.006, 6.382, 18.763], [4.101, 6.382, 18.745], [2.047, 4.092, 18.765], [0.004, 9.428, 18.765], [-2.055, 4.097, 18.762], [2.05, 8.676, 20.705], [-0.014, 3.343, 20.709], [-2.043, 8.673, 20.711], [2.048, 5.641, 20.698], [0.005, 0.318, 20.701], [-2.063, 5.645, 20.707], [-4.105, 6.366, 22.702], [-0.01, 6.378, 22.652], [4.107, 6.377, 22.65], [2.049, 4.088, 22.622], [0.025, 9.408, 22.661], [-2.081, 4.078, 22.664]]}, "structure_relaxed_in_r2scan": {"lattice_angstrom": [[6.153, 5.329, 0.0], [-6.153, 5.329, 0.0], [0.508, -2.668, 39.396]], "species": ["Er", "Er", "Si", "Er", "Si", "Si", "Si", "Er", "Si", "Si", "Er", "Er", "Si", "Si", "Si", "Si", "Si", "Si", "Si", "Si", "Si", "Si", "C", "C", "C", "C", "C", "C", "C", "C", "Si", "Si", "Si", "Si", "Si", "Si", "Si", "Si", "C", "C", "C", "C", "C", "C", "C", "C", "Si", "Si", "Si", "Si", "Si", "Si", "Si", "Si", "C", "C", "C", "C", "C", "C", "C", "C", "Si", "Si", "Si", "Si", "Si", "Si", "Si", "Si", "C", "C", "C", "C", "C", "C", "C", "C", "Si", "Si", "Si", "Si", "Si", "Si", "Si", "Si", "C", "C", "C", "C", "C", "C", "C", "C", "Si", "Si", "Si", "Si", "Si", "Si", "Si", "Si", "C", "C", "C", "C", "C", "C", "C", "C", "Si", "Si", "Si", "Si", "Si", "Si", "Si", "Si", "C", "C", "C", "C", "C", "C", "C", "C", "Si", "Si", "Si", "Si", "Si", "Si", "Si", "Si", "C", "C", "C", "C", "C", "C", "C", "C", "Si", "Si", "Si", "Si", "Si", "Si", "Si", "Si", "C", "C", "C", "C", "C", "C", "C", "C", "Si", "Si", "Si", "Si", "Er", "Er", "Er", "Er", "Si", "Er", "Er", "Si", "Si", "Er", "Er", "Er", "Si", "Si", "Si", "Er", "Er", "Er", "Si", "Si", "Si", "Er", "Er", "Er", "Si", "Si", "Si", "Er", "Er", "Er", "Si", "Si", "Si"], "cartesian_positions_angstrom": [[-0.533, 6.005, -15.125], [3.612, 6.012, -15.121], [1.538, 8.404, -15.106], [-4.612, 6.002, -14.998], [-2.487, 8.289, -14.971], [-0.586, 2.961, -14.968], [1.538, 6.83, -13.349], [1.543, 3.816, -13.248], [-2.655, 6.722, -12.943], [-0.421, 1.391, -12.948], [-2.686, 3.639, -12.895], [-0.39, 8.968, -12.897], [-0.485, 5.754, -12.343], [3.561, 5.756, -12.344], [-4.614, 4.457, -10.6], [-3.053, 7.133, -10.419], [-0.023, 1.804, -10.419], [1.538, 4.462, -10.432], [4.569, 4.512, -10.352], [-1.492, 4.513, -10.351], [-0.022, 7.022, -10.345], [3.1, 7.023, -10.345], [-0.007, 8.872, -9.894], [-3.068, 3.543, -9.892], [-4.615, 6.229, -9.868], [0.001, 3.563, -9.752], [3.076, 3.562, -9.752], [1.539, 6.216, -9.714], [4.658, 6.247, -9.659], [-1.58, 6.248, -9.657], [-4.615, 6.219, -7.924], [-0.0, 8.881, -7.919], [-3.076, 3.552, -7.918], [3.076, 3.555, -7.864], [0.001, 3.555, -7.864], [1.539, 6.214, -7.85], [4.631, 6.231, -7.817], [-1.553, 6.231, -7.816], [1.538, 8.004, -7.279], [-3.093, 5.321, -7.267], [-6.136, 5.321, -7.267], [1.539, 2.657, -7.257], [-1.544, 2.683, -7.24], [-1.532, 8.012, -7.24], [-0.003, 5.331, -7.235], [3.08, 5.33, -7.235], [-3.086, 5.324, -5.358], [-1.534, 8.003, -5.347], [-1.542, 2.674, -5.347], [0.0, 5.328, -5.344], [1.539, 8.001, -5.362], [0.01, -0.005, -5.359], [1.538, 2.659, -5.356], [3.077, 5.328, -5.344], [-4.615, 6.216, -4.725], [3.075, 3.552, -4.722], [-3.08, 3.554, -4.723], [-1.543, 6.218, -4.73], [0.004, 8.883, -4.723], [4.62, 6.218, -4.73], [0.002, 3.552, -4.722], [1.538, 6.223, -4.727], [-4.615, 6.217, -2.831], [3.077, 3.553, -2.831], [-3.077, 3.553, -2.831], [-1.538, 6.217, -2.831], [0.0, 8.882, -2.831], [4.615, 6.217, -2.831], [0.0, 3.553, -2.831], [1.538, 6.217, -2.831], [0.0, 1.776, -2.204], [1.538, 4.441, -2.204], [-4.615, 4.441, -2.204], [-3.077, 7.105, -2.204], [4.615, 4.441, -2.204], [3.077, 7.105, -2.204], [-1.538, 4.441, -2.204], [0.0, 7.105, -2.204], [0.0, 1.776, -0.317], [1.538, 4.441, -0.317], [-4.615, 4.441, -0.317], [-3.077, 7.105, -0.317], [4.615, 4.441, -0.317], [3.077, 7.105, -0.317], [-1.538, 4.441, -0.317], [0.0, 7.105, -0.317], [-3.077, 5.329, 0.307], [-1.538, 7.993, 0.307], [-1.538, 2.664, 0.307], [0.0, 5.329, 0.307], [1.538, 7.993, 0.307], [0.0, 0.0, 0.307], [1.538, 2.664, 0.307], [3.077, 5.329, 0.307], [-3.077, 5.329, 2.2], [-1.538, 7.993, 2.2], [-1.538, 2.664, 2.2], [0.0, 5.329, 2.2], [1.538, 7.993, 2.2], [0.0, 0.0, 2.2], [1.538, 2.664, 2.2], [3.077, 5.329, 2.2], [0.0, 1.776, 2.831], [1.538, 4.441, 2.831], [-4.615, 4.441, 2.831], [-3.077, 7.105, 2.831], [4.615, 4.441, 2.831], [3.077, 7.105, 2.831], [-1.538, 4.441, 2.831], [0.0, 7.105, 2.831], [-0.0, 1.778, 4.729], [1.539, 4.441, 4.728], [-4.616, 4.441, 4.728], [-3.078, 7.104, 4.729], [4.616, 4.441, 4.728], [3.078, 7.104, 4.729], [-1.539, 4.441, 4.728], [0.0, 7.107, 4.728], [-4.618, 6.215, 5.354], [3.08, 3.551, 5.35], [-3.08, 3.551, 5.35], [-1.536, 6.218, 5.352], [0.0, 8.884, 5.359], [4.618, 6.215, 5.354], [0.0, 3.557, 5.351], [1.536, 6.218, 5.352], [1.53, 6.215, 7.248], [-1.529, 6.215, 7.248], [-3.076, 3.549, 7.248], [3.077, 3.549, 7.248], [-4.618, 6.219, 7.253], [4.619, 6.219, 7.254], [0.0, 8.889, 7.259], [0.0, 3.556, 7.252], [-3.071, 5.331, 7.852], [3.071, 5.331, 7.853], [-1.539, 2.665, 7.852], [1.54, 2.665, 7.852], [-1.529, 7.989, 7.875], [1.529, 7.988, 7.876], [0.001, 5.336, 7.894], [0.0, 0.002, 7.909], [-3.062, 5.298, 9.743], [3.063, 5.298, 9.744], [-1.541, 2.706, 9.754], [1.516, 7.985, 9.781], [1.541, 2.706, 9.755], [-1.515, 7.986, 9.78], [0.001, 5.289, 9.825], [0.0, 10.64, 9.84], [3.088, 3.548, 10.369], [-3.086, 3.549, 10.369], [0.001, 3.531, 10.379], [4.584, 6.23, 10.358], [-4.583, 6.23, 10.36], [-1.55, 6.192, 10.425], [1.551, 6.19, 10.432], [0.0, 8.886, 10.528], [-4.21, 6.615, 12.143], [4.22, 6.607, 12.143], [1.785, 6.126, 12.371], [-1.781, 6.115, 12.361], [-4.233, 3.7, 12.455], [4.233, 3.693, 12.457], [-0.008, 3.476, 12.733], [-0.008, 6.37, 14.629], [-0.002, 9.442, 14.752], [4.03, 6.404, 14.751], [-4.029, 6.407, 14.762], [2.069, 4.076, 14.79], [-2.08, 4.076, 14.798], [2.03, 8.683, 16.686], [-0.003, 3.347, 16.658], [-2.035, 8.699, 16.682], [2.026, 5.647, 16.654], [0.0, 0.331, 16.634], [-2.032, 5.624, 16.672], [-4.101, 6.363, 18.604], [-0.012, 6.352, 18.606], [4.103, 6.359, 18.598], [2.045, 4.077, 18.598], [-0.003, 9.397, 18.617], [-2.055, 4.052, 18.613], [2.048, 8.708, 20.519], [-0.002, 3.357, 20.519], [-2.054, 8.692, 20.513], [2.047, 5.658, 20.498], [0.01, 0.368, 20.532], [-2.065, 5.698, 20.54], [-4.105, 6.358, 22.526], [0.0, 6.374, 22.416], [4.098, 6.369, 22.416], [2.051, 4.09, 22.382], [0.024, 9.383, 22.43], [-2.083, 4.061, 22.428]]}}], "notes_on_the_results": {"notes": ["the search could add or remove atoms at the chemical potentials given, as if from a reservoir, and the interface energy includes what that gained; had the two crystals been their only source, with pure elements left over, the same cells would give 2.15 J/m², or less if those elements reacted in turn"]}, "run_times": ["structure search with the learned potential PET-MAD, 4 runs (118 to 195 atoms): 544 to 735 s each on 16 vCPUs (AMD EPYC, Intel Xeon).", "r²SCAN relaxation in our DFT code (195 atoms): 430 s on 16 vCPUs (Intel Xeon).", "r²SCAN single point in our DFT code (195 atoms): 980 s on 16 vCPUs (AMD EPYC)."]}